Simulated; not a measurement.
{"formula": "RhSbP", "space_group": "P2_1/c", "property": "Seebeck coefficient against doping and temperature", "of": {"carriers": "holes"}, "method": {"name": "Boltzmann equation at a constant relaxation time, on HSE06's bands with spin–orbit coupling, as our own script fitted them to its levels and r²SCAN's", "program": "The DFT code and BoltzTraP2 26.3.1", "known_error": "In our tests on 16 doped crystals with gaps under 1 eV in r²SCAN, it missed 66 measured coefficients by 20 μV/K in the median, and nine in ten by under 70."}, "notes": ["BoltzTraP2 interpolated the bands from 576 k-points that symmetry leaves distinct, and misses further points near the edges by about 2 meV.", "Each mass is that of one parabolic band with as many holes and the same conductivity or Seebeck coefficient. Those are of the holes alone, and count the undoped crystal's own among them.", "The values without an axis are for grains of all orientations side by side. In so low a symmetry the axes are the conductivity's principal ones, which are found anew at each doping and temperature.", "While one sign of carrier conducts, the coefficient depends on how the relaxation time changes with energy, and not on its length. The second set of values has scattering in proportion to the density of states, which in doped crystals missed measurements by more, nearly always falling short, and sometimes had the wrong sign.", "Doping only moves the Fermi level in the static crystal's bands, which is crude at 10²¹ per cm³. Phonon drag and polarons are left out, and whether the crystal can be so doped or so heated isn't calculated."], "caution": "Some of these results are doubtful; see the notes after them.", "structure": {"cell": {"a": 6.239, "b": 6.199, "c": 6.256, "beta": 113.52}, "sites": [["Rh", "4e", 0.2058, 0.0158, 0.2032], ["Sb", "4e", 0.3421, 0.6237, 0.1402], ["P", "4e", 0.1488, 0.1364, 0.8273]], "relaxed_in": "r²SCAN", "starting_structure": "a calculated one from the Alexandria database"}, "values": {"net_doping_per_cm3": [1e+18, 1e+19, 1e+20, 1e+21], "seebeck_coefficient_microvolt_per_K": {"300 K": [464, 276, 135, 53], "600 K": [599, 410, 231, 92], "900 K": [283, 452, 290, 125]}, "seebeck_coefficient_with_scattering_by_density_of_states_microvolt_per_K": {"300 K": [373, 185, 52, 16], "600 K": [489, 297, 128, 38], "900 K": [349, 359, 189, 60]}, "seebeck_coefficient_by_axis_microvolt_per_K": {"best conducting": {"300 K": [471, 284, 145, 50], "600 K": [609, 420, 238, 87], "900 K": [336, 460, 292, 118]}, "second": {"300 K": [469, 278, 128, 51], "600 K": [592, 400, 220, 92], "900 K": [364, 452, 282, 125]}, "third": {"300 K": [437, 248, 118, 67], "600 K": [578, 397, 228, 112], "900 K": [31, 419, 302, 148]}}, "conductivity_over_relaxation_time_1e18_per_ohm_m_s": {"300 K": [0.081, 0.8, 7.5, 65], "600 K": [0.074, 0.73, 7.0, 60], "900 K": [0.23, 0.7, 6.4, 55]}, "conductivity_over_relaxation_time_by_axis_1e18_per_ohm_m_s": {"best conducting": {"300 K": [0.12, 1.2, 12, 110], "600 K": [0.12, 1.2, 12, 100], "900 K": [0.37, 1.1, 11, 92]}, "second": {"300 K": [0.08, 0.8, 7.6, 53], "600 K": [0.071, 0.7, 6.6, 51], "900 K": [0.2, 0.64, 5.8, 48]}, "third": {"300 K": [0.045, 0.43, 3.2, 28], "600 K": [0.034, 0.33, 3.0, 27], "900 K": [0.14, 0.32, 2.8, 26]}}, "undoped_seebeck_coefficient_microvolt_per_K": {"600 K": 252, "900 K": 182}, "undoped_seebeck_coefficient_with_scattering_by_density_of_states_microvolt_per_K": {"600 K": 440, "900 K": 304}, "undoped_seebeck_coefficient_by_axis_microvolt_per_K": {"best conducting": {"600 K": 257, "900 K": 241}, "second": {"600 K": 425, "900 K": 286}, "third": {"600 K": -6, "900 K": -87}}, "undoped_conductivity_over_relaxation_time_1e18_per_ohm_m_s": {"600 K": 0.0097, "900 K": 0.21}, "undoped_conductivity_over_relaxation_time_by_axis_1e18_per_ohm_m_s": {"best conducting": {"600 K": 0.015, "900 K": 0.33}, "second": {"600 K": 0.008, "900 K": 0.17}, "third": {"600 K": 0.0056, "900 K": 0.14}}, "undoped_carriers_of_each_sign_per_cm3": {"600 K": 8.8e+16, "900 K": 2.2e+18}, "fermi_level_below_the_valence_band_top_eV": {"300 K": [-0.07, 0.0, 0.09, 0.28], "600 K": [-0.21, -0.09, 0.05, 0.26], "900 K": [-0.31, -0.2, -0.02, 0.23]}, "conductivity_mass_in_electron_masses": {"300 K": [0.35, 0.35, 0.37, 0.44], "600 K": [0.39, 0.39, 0.4, 0.47], "900 K": [0.43, 0.43, 0.44, 0.51]}, "seebeck_mass_in_electron_masses": {"300 K": [0.8, 0.84, 1.1, 1.8], "600 K": [1.2, 1.2, 1.3, 1.6], "900 K": [1.4, 1.4, 1.5, 1.6]}, "highest_power_factor_over_relaxation_time_1e10_W_per_m_K2_s": {"300 K": 19, "600 K": 56, "900 K": 89}, "doping_at_that_power_factor_per_cm3": {"300 K": 7e+20, "600 K": 6e+20, "900 K": 7e+20}, "seebeck_coefficient_at_that_power_factor_microvolt_per_K": {"300 K": 65, "600 K": 122, "900 K": 150}, "with_a_coefficient_of_at_least_100_microvolt_per_K": {"highest_power_factor_over_relaxation_time_1e10_W_per_m_K2_s": {"300 K": 17}, "doping_at_that_power_factor_per_cm3": {"300 K": 2e+20}, "seebeck_coefficient_at_that_power_factor_microvolt_per_K": {"300 K": 101}}, "gap_of_these_bands_eV": 0.71}, "ground_state": {"method": "r²SCAN", "program": "dft", "energy_above_hull_meV_per_atom": 0, "magnetic_order": "none"}, "notes_on_the_results": {"notes": ["The bands are r²SCAN's, corrected by a fit to HSE06's own levels at 51 k-points. Near the edges the fit misses a point that is left out of it by about 10 meV, on average.", "The bands have a gap of 0.71 eV, against a gap of 0.50 eV in r²SCAN with spin–orbit coupling. HSE06 was made self-consistent on a thin k-mesh, which can widen a narrow gap by about 0.05 eV.", "Within 0.3 eV of their top, the valence bands have maxima at a point near k = (0.4, 0.5, −0.56) (2 valleys), at a point near k = (0.42, 0.5, −0.57) (2 valleys, 0.07 eV lower), at a point near k = (0.42, 0, −0.35) (2 valleys, 0.09 eV lower) and at a point near k = (0.53, 0.37, −0.15) (4 valleys, 0.26 eV lower). Here k is in the reciprocal axes of the conventional cell. Valleys with a barrier of under 15 meV between them count as one.", "The undoped crystal's own electrons and holes change the coefficient by 10 μV/K or more up to 10¹⁹ per cm³ at 900 K, and the second set's often at heavier doping and lower temperature too. Those values hang on the gap, and on giving electrons and holes the same relaxation time.", "The undoped values hang on the gap, and the coefficient above all on the assumption that electrons and holes have the same relaxation time. At 600 K they hold only for a perfect crystal, since a real one's defects can outnumber so few carriers. At 300 K the gap is too wide for the sums to give them.", "The highest power factor is sought among the dopings of 10¹⁷ to 10²¹ per cm³ that give the coefficient the carriers' own sign, and leave the Fermi level within 0.5 eV of the gap. At 300 K its coefficient is under 100 μV/K in size, so the carriers' own conduction of heat would leave a poor thermoelectric.", "The remaining notes are on the crystal's structure and ground state.", "Without spin–orbit coupling, a narrow gap in r²SCAN of a compound of Sb, Te, Hg or Tl can be too wide as well as too narrow."]}, "run_times": {"this_property": ["r²SCAN+SOC single point with band energies, 10 runs (12 atoms, 96 k-points): from 13 s (bands at 9 k-points) to 40 s (bands at 98 k-points) on 16 vCPUs (AMD EPYC), summing to 4.8 min.", "Gaussian-process model of a hybrid's correction to the bands, 4 runs: 2 to 3 s each on 4 vCPUs (Intel Xeon), summing to 9 s.", "HSE06+SOC single point with band energies, 3 runs (12 atoms, 20 k-points, light settings): from 88 s (bands at 12 k-points) to 2.1 min (bands at 18 k-points) on 16 vCPUs, summing to 5.2 min.", "BoltzTraP2, band interpolation and Boltzmann transport (12 atoms, 8 bands, 576 irreducible k-points): 6 s on 4 vCPUs (Intel Xeon).", "BoltzTraP2, band interpolation and search for valleys (12 atoms, 8 bands, 576 irreducible k-points): 5 s on 4 vCPUs (Intel Xeon).", "Together these used 2.7 vCPU-hours."]}}